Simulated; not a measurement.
{"title": "Si₃H₈(g) → Si₂H₅* + SiH₃*, at neighbouring atoms of two dimers in one row (bare Ge and bare Ge) on otherwise H-covered Si(001)-2×1", "sort": "dissociative adsorption", "process": "epitaxy on Si from the vapour, or its doping, pretreatment or contamination", "equation": "Si₃H₈(g) → Si₂H₅* + SiH₃*", "surface": "H-covered Si(001)-2×1: rows of dimers, eight to a cell. Each dangling bond bears H, except at the reacting site. The site is neighbouring atoms of two dimers in one row (Ge and Ge), which are bare. What it costs to uncover a site isn't counted. In the equation, * marks a group on the surface.", "molecules": ["trisilane"], "series": [{"series": "dissociative adsorption, as the reaction changes (crystal: Si; face: (001)-2×1; cover of the other sites: H; at neighbouring atoms of two dimers in one row (bare Ge and bare Ge))", "what_changes": "the reaction", "here": "Si₃H₈(g) → Si₂H₅* + SiH₃*"}, {"series": "dissociative adsorption, as the site's atoms change (reaction: Si₃H₈(g) → Si₂H₅* + SiH₃*; crystal: Si; face: (001)-2×1; cover of the other sites: H; site: neighbouring atoms of two dimers in one row)", "what_changes": "the site's atoms", "here": "at neighbouring atoms of two dimers in one row (bare Ge and bare Ge)"}, {"series": "dissociative adsorption, as the site changes (reaction: Si₃H₈(g) → Si₂H₅* + SiH₃*; crystal: Si; face: (001)-2×1; cover of the other sites: H; site's atoms: Ge and Ge)", "what_changes": "the site", "here": "at neighbouring atoms of two dimers in one row (bare Ge and bare Ge)"}], "method": {"slab": "The slab has 7 atomic layers, and was built at the bulk's r²SCAN+rVV10 lattice constants. Its lowest two layers are held, as is the underside's ending of H. The top's reconstruction and cover were chosen, and weren't tested against others. For this record DFT relaxed all but the 64 held atoms of the slab's 158 (Ge₂Si₁₁₀H₄₆), in a periodic cell of 15.37 by 15.37 Å at 90° (2.36 nm²) that is 27.5 Å high.", "dft": "Plane-wave PAW DFT in our DFT code, with a cutoff of 510 eV (around which the plane waves fade out), the single k-point (0.25, 0.25), Gaussian smearing of 0.02 eV and a dipole correction. Each gas is one molecule in a box, at the same cutoff. Structures were converged on r²SCAN+rVV10's own forces, to 0.03 eV/Å unless a doubt says otherwise, by our optimiser, in which a learned potential only chooses the next point. Each energy is then a single point with a search for lower electronic states, magnetic ones included. The values in HSE06-D3(BJ), rev-vdW-DF2 and RPBE are such single points on r²SCAN+rVV10's structures, and not those methods' own minima or saddles. RPBE has no dispersion term, so can put a state that dispersion binds, as it does a large adsorbed molecule, far too high.", "search": "Paths were searched with the potential PET-MAD (PET-MAD-S 1.6, learned from r²SCAN without spin), with D3(BJ) added. From 2 choices of reacting atoms it relaxed 112 poses with the bonds half made, tried to climb from 22 of them to saddles, and drove the bonds from 10 other starts, and found 11 paths, repeats included. DFT puts this surface lowest with opposed spins on its two bare atoms, but the potential knows no spin and searched on the closed shell's structure, so a radical's route could have been missed. 4 of the lowest paths were then tried in DFT. The record gives one that runs downhill from the gas if there is one, and otherwise the lowest, preferring those without side reactions. Each saddle has a negative curvature in DFT, and was followed down on both sides. A lower path, or another reaction altogether, may exist. Any barrier between the gas and the path's start wasn't searched for in DFT.", "zero_point_terms": "They are harmonic, from the vibrations of 20 atoms at and around the reacting bonds, with all the others held. Each is for r²SCAN+rVV10's own states, and needn't suit a method whose value is between others."}, "known_errors": ["This sort of step missed our check against measurements. Against 3 measured activation energies of hydrides' and HCl's sticking on Si(001) and Ge(001), with zero-point terms added and the lowest of our mechanisms for each, r²SCAN+rVV10 was off by 0.33 eV on average (98% of their mean size), and too low in each. On the same structures the error was 0.26 eV (77%) in HSE06-D3(BJ), 0.21 eV (62%) in rev-vdW-DF2, 0.19 eV (57%) in RPBE. An apparent activation energy of sticking is only a rough measure of the saddle's energy from the gas.", "In 94 random steps of this kind, a second search with two to four times the tries found a path more than 0.1 eV lower, or one with no barrier, in 6, where barriers averaged 1.0 eV. Six slower ones hadn't ended, and neither search can find a mechanism that wasn't among its routes.", "On our structures, mostly of non-metals, VASP's single points repeated 133 of r²SCAN+rVV10's barriers to 0.008 eV on average (1% of their mean size), and 159 reaction energies to 0.012 eV (1%). A finer k-mesh moved such values by under 0.01 eV on average (under 1%), and by 0.17 eV at most.", "Energies are electronic ones, extrapolated to no smearing, with no zero-point, thermal or entropy terms and no spin–orbit coupling. They hold for this slab and coverage, and the slab's size wasn't varied for this case."], "reacting_bonds": {"site_and_mechanism": "Si₂H₅ goes to a surface Ge atom and SiH₃ to the other", "bonds_to_form": ["Si159–Ge11", "Si160–Ge15"], "bonds_to_break": ["Si159–Si160"]}, "outcome": "One saddle was found on the path.", "values": [{"quantity": "barrier", "definition": "The energy of the saddle less that of the adsorbed complex. The path itself starts 0.06 eV above the latter, and no barrier between those two was calculated.", "eV": {"r²SCAN+rVV10": 0.24, "HSE06-D3(BJ)": 0.31, "rev-vdW-DF2": 0.31, "RPBE": 0.48}, "agreement": "The slab's 3 methods with dispersion span 0.07 eV, or 29% of r²SCAN+rVV10's value.", "zero_point_term_to_add_eV": {"r²SCAN+rVV10": 0.01}}, {"quantity": "saddle's energy from the gas", "definition": "The energy of the saddle less that of the reactants apart. It's negative where the saddle lies below the gas's level.", "eV": {"r²SCAN+rVV10": -0.3, "HSE06-D3(BJ)": -0.48, "rev-vdW-DF2": -0.38, "RPBE": 0.62}, "agreement": "The slab's 3 methods with dispersion agree on the sign, and span 0.18 eV, or 60% of r²SCAN+rVV10's value. RPBE, without dispersion, has the opposite sign to r²SCAN+rVV10.", "zero_point_term_to_add_eV": {"r²SCAN+rVV10": 0.03}}, {"quantity": "reverse barrier", "definition": "The energy of the saddle less that of the path's end.", "eV": {"r²SCAN+rVV10": 2.09, "HSE06-D3(BJ)": 2.2, "rev-vdW-DF2": 1.89, "RPBE": 2.0}, "agreement": "The slab's 3 methods with dispersion span 0.31 eV, or 15% of r²SCAN+rVV10's value.", "zero_point_term_to_add_eV": {"r²SCAN+rVV10": -0.03}}, {"quantity": "largest rise", "definition": "Each method's own largest rise from one state to a later one, between the reactants and the products, among the states that it calculated. In r²SCAN+rVV10 it's from the adsorbed complex to the saddle.", "eV": {"r²SCAN+rVV10": 0.24, "HSE06-D3(BJ)": 0.31, "rev-vdW-DF2": 0.31, "RPBE": 0.62}, "agreement": "The slab's 3 methods with dispersion span 0.07 eV, or 29% of r²SCAN+rVV10's value.", "zero_point_term_to_add_eV": {"r²SCAN+rVV10": 0.01}}, {"quantity": "adsorption energy", "definition": "The energy of the adsorbed complex less that of the reactants apart. It's negative where the gas binds, before it reacts. Only places near the reacting sites were searched.", "eV": {"r²SCAN+rVV10": -0.54, "HSE06-D3(BJ)": -0.79, "rev-vdW-DF2": -0.7, "RPBE": 0.14}, "agreement": "The slab's 3 methods with dispersion agree on the sign, and span 0.25 eV, or 46% of r²SCAN+rVV10's value. RPBE, without dispersion, has the opposite sign to r²SCAN+rVV10.", "zero_point_term_to_add_eV": {"r²SCAN+rVV10": 0.01}}, {"quantity": "reaction energy", "definition": "The energy of the path's end less that of the reactants apart. It's negative where the step releases energy. The product is the minimum in which this path ends, and may not be the lowest.", "eV": {"r²SCAN+rVV10": -2.39, "HSE06-D3(BJ)": -2.68, "rev-vdW-DF2": -2.28, "RPBE": -1.37}, "agreement": "The slab's 3 methods with dispersion agree on the sign, and span 0.40 eV, or 17% of r²SCAN+rVV10's value. RPBE, without dispersion, has the same sign as r²SCAN+rVV10.", "zero_point_term_to_add_eV": {"r²SCAN+rVV10": 0.06}}, {"quantity": "reaction energy to the lowest product found", "definition": "The same equation's energy, to the lowest product of a separate search over sites and conformers, which a learned potential proposed and DFT relaxed. No path to that product was calculated. This case's series take this value. Its route or site, before it relaxed: Si₂H₅ goes to a surface Ge atom and SiH₃ to the other. In it Ge11 is bonded to Si160, Si27, Si23 and Si12; Ge15 is bonded to Si159, Si27, Si31 and Si16; Si159 is bonded to H169, H168, Si164 and Ge15; Si160 is bonded to H163, H161, H162 and Ge11.", "eV": {"r²SCAN+rVV10": -2.5, "HSE06-D3(BJ)": -2.79, "rev-vdW-DF2": -2.4, "RPBE": -1.61}, "agreement": "The slab's 3 methods with dispersion agree on the sign, and span 0.39 eV, or 16% of r²SCAN+rVV10's value. RPBE, without dispersion, has the same sign as r²SCAN+rVV10."}], "rate_constants": {"about": "log₁₀ of rates in s⁻¹ over one saddle at one site, by harmonic transition-state theory. Each takes its method's energies, and r²SCAN+rVV10's quantum vibrations of the atoms that the zero-point terms cover, with those under 50 cm⁻¹ raised to that. The spread is that of the methods with dispersion. It isn't the whole error, since tunnelling, other paths, anharmonic motion and the other atoms' entropy are left out. None is given where a barrier is too low for the theory, or from a molecule that the method binds by under 3kT. They haven't been checked against measurements, and aren't rates of growth or etching.", "tables": [{"of": "From the gas over the saddle. It's for a free site and an ideal gas at 1 Torr, and holds while adsorbed molecules mostly desorb again. None is given where they would mostly fill the site.", "rates": [{"celsius": 400, "log10_per_second": {"r²SCAN+rVV10": 1.5, "HSE06-D3(BJ)": 2.9, "rev-vdW-DF2": 2.1, "RPBE": -5.4}, "spread_in_decades": 1.4}, {"celsius": 600, "log10_per_second": {"r²SCAN+rVV10": 1.2, "HSE06-D3(BJ)": 2.3, "rev-vdW-DF2": 1.7, "RPBE": -4.1}, "spread_in_decades": 1.1}, {"celsius": 800, "log10_per_second": {"r²SCAN+rVV10": 1.0, "HSE06-D3(BJ)": 1.9, "rev-vdW-DF2": 1.4, "RPBE": -3.3}, "spread_in_decades": 0.9}, {"celsius": 1000, "log10_per_second": {"r²SCAN+rVV10": 1.0, "HSE06-D3(BJ)": 1.7, "rev-vdW-DF2": 1.3, "RPBE": -2.7}, "spread_in_decades": 0.7}]}, {"of": "From the adsorbed complex over the saddle. The molecule can desorb instead, so this doesn't rank gases by how readily they react.", "rates": [{"celsius": 400, "log10_per_second": {"r²SCAN+rVV10": 9.5, "HSE06-D3(BJ)": 9.0, "rev-vdW-DF2": 9.0, "RPBE": null}, "spread_in_decades": 0.5}, {"celsius": 600, "log10_per_second": {"r²SCAN+rVV10": 9.9, "HSE06-D3(BJ)": 9.6, "rev-vdW-DF2": 9.5, "RPBE": null}, "spread_in_decades": 0.4}, {"celsius": 800, "log10_per_second": {"r²SCAN+rVV10": 10.2, "HSE06-D3(BJ)": 9.9, "rev-vdW-DF2": 9.9, "RPBE": null}, "spread_in_decades": 0.3}, {"celsius": 1000, "log10_per_second": {"r²SCAN+rVV10": 10.4, "HSE06-D3(BJ)": 10.1, "rev-vdW-DF2": 10.1, "RPBE": null}, "spread_in_decades": 0.3}]}, {"of": "Backwards from the path's end over the saddle.", "rates": [{"celsius": 400, "log10_per_second": {"r²SCAN+rVV10": -3.3, "HSE06-D3(BJ)": -4.1, "rev-vdW-DF2": -1.8, "RPBE": -2.6}, "spread_in_decades": 2.3}, {"celsius": 600, "log10_per_second": {"r²SCAN+rVV10": 0.3, "HSE06-D3(BJ)": -0.4, "rev-vdW-DF2": 1.4, "RPBE": 0.8}, "spread_in_decades": 1.8}, {"celsius": 800, "log10_per_second": {"r²SCAN+rVV10": 2.5, "HSE06-D3(BJ)": 2.0, "rev-vdW-DF2": 3.4, "RPBE": 2.9}, "spread_in_decades": 1.4}, {"celsius": 1000, "log10_per_second": {"r²SCAN+rVV10": 4.0, "HSE06-D3(BJ)": 3.6, "rev-vdW-DF2": 4.8, "RPBE": 4.4}, "spread_in_decades": 1.2}]}]}, "states": {"about": "All of these are r²SCAN+rVV10's, unless a key names another method. An atom's number is its place in the cell, and a bonded neighbour is any atom within about 1.3 times the sum of the covalent radii, which at a saddle can be a mere contact. Energies count from the surface before the step, with any arriving gas far away. An imaginary wavenumber is from DFT's curvature along a direction that the optimiser's model gave, so its size is a lower limit. Stiff vibrations are the harmonic ones above 1300 cm⁻¹, of the atoms around the reacting bonds alone. Bader's charges are left out where their basins were doubtful, and on a slab with covalent bonds between like atoms, where their signs can mislead. Löwdin's are on another scale, and are too positive by the electrons that their orbitals miss, as their mean shows. Atoms' moments are Hirshfeld's. A slab's gap and edges are those of the whole thin slab at its k-points, surface states and underside included, so they aren't the material's own. Those points omit Γ, so they can overstate even the slab's gap, and serve only to compare states. Where a molecule has no bound empty level, its LUMO is a state of its box. The dipole is the whole cell's, and is positive where its positive end is on top.", "in_order": [{"state": "the surface before the step", "is": "a minimum", "stiff_vibrations_per_cm": [2158, 2161], "bonded_neighbours_Å": {"Ge11": "Si27 2.38, Si23 2.39, Si12 2.46", "Ge15": "Si27 2.38, Si31 2.39, Si16 2.45"}, "loewdin_charges_e": {"Ge11": -0.05, "Ge15": -0.05, "mean of all atoms": 0.04}, "moments_muB": {"cell": 0.0, "Ge15": -0.51, "Ge11": 0.51}, "gap_eV": {"r²SCAN+rVV10": 1.06, "HSE06-D3(BJ)": 1.41}, "band_edges_from_the_vacuum_eV": {"r²SCAN+rVV10": {"highest_filled": -5.12, "lowest_empty": -4.06}, "HSE06-D3(BJ)": {"highest_filled": -5.27, "lowest_empty": -3.87}}, "dipole_e_Å": 0.19}, {"state": "the arriving gas", "is": "a molecule of Si₃H₈", "lengths_Å": {"Si159–Si160": 2.34}, "stiff_vibrations_per_cm": [2191, 2198, 2209, 2213, 2217, 2218, 2220, 2222], "bonded_neighbours_Å": {"Si159": "H169 1.49, H168 1.49, Si160 2.34, Si164 2.34", "Si160": "H161 1.48, H163 1.49, H162 1.49, Si159 2.34"}, "loewdin_charges_e": {"Si159": 0.24, "Si160": 0.4, "mean of all atoms": 0.05}, "homo_lumo_gap_eV": {"r²SCAN+rVV10": 6.35, "HSE06-D3(BJ)": 6.88}}, {"state": "the adsorbed complex", "is": "a minimum off the path, the lowest that was found with the gas whole, which may lie at another site", "energy_eV": -0.54, "lengths_Å": {"Si159–Si160": 2.34, "H168–Ge11": 1.86, "Si159–Ge11": 3.14}, "bonded_neighbours_Å": {"Ge11": "H168 1.86, Si27 2.37, Si23 2.38, Si12 2.45", "Si159": "H169 1.48, H168 1.56, Si160 2.34, Si164 2.35", "Si160": "H163 1.48, H161 1.48, H162 1.48, Si159 2.34", "H168": "Si159 1.56, Ge11 1.86"}, "loewdin_charges_e": {"Ge11": 0.14, "Si159": 0.3, "Si160": 0.41, "H168": -0.07, "mean of all atoms": 0.04}, "gap_eV": {"r²SCAN+rVV10": 1.21, "HSE06-D3(BJ)": 1.59}, "dipole_e_Å": 0.53, "other_bonds_since_the_reactants": "Ge11–H168 formed"}, {"state": "the path's start", "is": "a minimum", "energy_eV": -0.48, "lengths_Å": {"Si159–Ge11": 3.69, "Si160–Ge15": 3.68, "Si159–Si160": 2.34}}, {"state": "the saddle", "is": "a saddle", "energy_eV": -0.3, "lengths_Å": {"Si159–Ge11": 2.66, "Si160–Ge15": 2.88, "Si159–Si160": 2.43}, "angles_deg": {"Si160–Si159–Ge11": 83, "Si159–Si160–Ge15": 85}, "imaginary_wavenumber_per_cm": 28, "bonded_neighbours_Å": {"Ge11": "Si27 2.37, Si23 2.41, Si12 2.46, Si159 2.66", "Ge15": "Si27 2.38, Si31 2.44, Si16 2.47, Si160 2.88", "Si159": "H168 1.49, H169 1.49, Si164 2.40, Si160 2.43, Ge11 2.66", "Si160": "H161 1.48, H162 1.48, H163 1.51, Si159 2.43, Ge15 2.88"}, "loewdin_charges_e": {"Ge11": -0.03, "Ge15": -0.14, "Si159": 0.24, "Si160": 0.39, "mean of all atoms": 0.04}, "gap_eV": {"r²SCAN+rVV10": 1.25, "HSE06-D3(BJ)": 1.56}, "dipole_e_Å": 0.22}, {"state": "the path's end", "is": "a minimum", "energy_eV": -2.39, "lengths_Å": {"Si159–Ge11": 2.4, "Si160–Ge15": 2.37, "Si159–Si160": 4.75}, "bonded_neighbours_Å": {"Ge11": "Si27 2.40, Si159 2.40, Si23 2.40, Si12 2.46", "Ge15": "Si160 2.37, Si31 2.39, Si27 2.40, Si16 2.45", "Si159": "H169 1.49, H168 1.49, Si164 2.35, Ge11 2.40", "Si160": "H162 1.48, H163 1.49, H161 1.49, Ge15 2.37"}, "loewdin_charges_e": {"Ge11": -0.1, "Ge15": -0.11, "Si159": 0.27, "Si160": 0.43, "mean of all atoms": 0.04}, "gap_eV": {"r²SCAN+rVV10": 1.99, "HSE06-D3(BJ)": 2.44}, "dipole_e_Å": 0.24}]}, "structures": {"about": "Positions in Å of the reacting groups and the atoms that hold them, with the vacuum along +z. The slab is periodic in its plane, so two bonded atoms may be printed a cell apart. The minima and saddles are r²SCAN+rVV10's.", "the path's start": "Ge11 8.42 7.67 14.99; Si12 10.87 7.68 14.99; Ge15 8.41 11.55 15.00; Si16 10.86 11.54 14.99; Si23 7.78 5.73 13.75; Si27 7.77 9.61 13.78; Si31 7.78 13.49 13.75; Si159 6.10 9.11 17.47; Si160 8.20 9.81 18.23; H161 9.29 9.61 17.24; H162 8.17 11.23 18.65; H163 8.53 8.98 19.43; Si164 4.46 9.95 18.92; H165 3.09 9.58 18.46; H166 4.67 9.39 20.28; H167 4.56 11.43 18.99; H168 5.82 9.60 16.09; H169 6.04 7.62 17.47", "the saddle": "Ge11 8.40 7.77 14.94; Si12 10.86 7.69 15.00; Ge15 8.39 11.43 15.12; Si16 10.86 11.55 14.97; Si23 7.76 5.75 13.80; Si27 7.83 9.66 13.63; Si31 7.78 13.42 13.85; Si159 6.75 8.70 16.81; Si160 8.72 9.91 17.55; H161 10.08 9.77 16.96; H162 8.55 11.14 18.37; H163 8.71 8.81 18.57; Si164 5.65 10.00 18.50; H165 4.25 9.53 18.52; H166 6.26 9.81 19.84; H167 5.68 11.44 18.13; H168 5.83 9.05 15.68; H169 6.48 7.35 17.38", "the path's end": "Ge11 8.36 7.66 15.07; Si12 10.82 7.68 15.02; Ge15 8.40 11.57 15.03; Si16 10.85 11.54 14.97; Si23 7.80 5.75 13.73; Si27 7.77 9.61 13.80; Si31 7.80 13.49 13.74; Si159 7.27 7.17 17.16; Si160 7.93 11.87 17.33; H161 8.80 12.98 17.79; H162 6.51 12.22 17.61; H163 8.30 10.64 18.08; Si164 5.86 8.76 18.15; H165 4.64 8.07 18.63; H166 6.51 9.42 19.31; H167 5.46 9.80 17.16; H168 6.40 6.00 16.83; H169 8.28 6.69 18.14"}, "run_times": ["relaxations with the learned potential PET-MAD and D3(BJ) (158 atoms): 22 s on 8 vCPUs (Intel Xeon).", "r²SCAN+rVV10 relaxation in our DFT code, with the learned potential PET-MAD choosing the steps, 10 runs (158 to 169 atoms): 63 to 280 s each on 16 vCPUs (AMD EPYC, Intel Xeon).", "r²SCAN+rVV10 single point in our DFT code, with a search for lower electronic states, 13 runs (158 to 169 atoms): 145 to 345 s each on 16 vCPUs (AMD EPYC, AMD EPYC 9755, Intel Xeon, Intel Xeon 6975P-C).", "search for the step's paths with the learned potential PET-MAD and D3(BJ) (169 atoms): 1,769 s on 16 vCPUs (Intel Xeon).", "r²SCAN+rVV10 relaxation of a molecule in our DFT code, with the learned potential PET-MAD choosing the steps (11 atoms): 22 s on 8 vCPUs (AMD EPYC).", "r²SCAN+rVV10 single point of a molecule in our DFT code, with a search for lower electronic states (11 atoms): 31 s on 8 vCPUs (AMD EPYC).", "r²SCAN+rVV10 search for saddles and their ends in our DFT code, with the learned potential PET-MAD choosing the steps (169 atoms): 3,919 s on 16 vCPUs (AMD EPYC).", "search for the lowest product with the learned potential PET-MAD and D3(BJ) (169 atoms): 451 s on 16 vCPUs (Intel Xeon).", "rev-vdW-DF2 single point in our DFT code, with a search for lower electronic states, 2 runs (158 to 169 atoms): 190 to 265 s each on 16 vCPUs (AMD EPYC, AMD EPYC 9755).", "RPBE single point in our DFT code, with a search for lower electronic states, 2 runs (158 to 169 atoms): 57 to 163 s each on 16 vCPUs (AMD EPYC).", "HSE06-D3(BJ) single point in our DFT code, with a search for lower electronic states (169 atoms): 23 s on one H100.", "ωB97M-V single point in our DFT code, with a search for lower electronic states (169 atoms): 86 s on one H100.", "rev-vdW-DF2 single point of a molecule in our DFT code, with a search for lower electronic states (11 atoms): 13 s on 8 vCPUs (AMD EPYC).", "RPBE single point of a molecule in our DFT code, with a search for lower electronic states (11 atoms): 8 s on 8 vCPUs (AMD EPYC).", "HSE06-D3(BJ) single point of a molecule in our DFT code, with a search for lower electronic states (11 atoms): 28 s on 8 vCPUs (AMD EPYC).", "HSE06-D3(BJ) single point in our DFT code, with a search for lower electronic states (158 atoms): 21 s on one H200.", "rev-vdW-DF2 single points on 3 structures in our DFT code, with a search for lower electronic states (169 atoms): 277 s on 16 vCPUs (AMD EPYC).", "RPBE single points on 3 structures in our DFT code, with a search for lower electronic states (169 atoms): 222 s on 16 vCPUs (AMD EPYC).", "HSE06-D3(BJ) single points on 3 structures in our DFT code, with a search for lower electronic states (169 atoms): 66 s on one H200.", "r²SCAN+rVV10 force constants by finite differences in our DFT code, 4 runs (158 to 169 atoms): 1,762 to 3,189 s each on 16 vCPUs (AMD EPYC, Intel Xeon).", "r²SCAN+rVV10 force constants by finite differences in our DFT code (11 atoms): 328 s on 8 vCPUs (AMD EPYC)."]}